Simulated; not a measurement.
{"formula": "SnGeS3", "space_group": "P2_1/c", "property": "relaxed structure and ground state", "method": {"name": "PBE", "program": "VASP 6.6.1", "in_general": "The crystal is relaxed with density functional theory in VASP, a plane-wave PAW code, using PBE, a GGA functional, with spin. DFT starts from a learned potential's guess (PET-MAD or PET-OMat) where that lies near the starting structure, and from the starting structure too where the guess goes far. A few collinear magnetic orders are tried wherever a moment survives, and the relaxation keeps the starting symmetry unless such an order lowers it. All this is at 0 K, for perfectly ordered crystals, without zero-point energy, spin–orbit coupling, a Hubbard U or long-range dispersion forces. VASP gives the energies, forces and stresses, and our own optimiser moves the atoms and the cell, with the stress corrected for the finite cutoff."}, "structure": {"cell": {"a": 7.915, "b": 10.711, "c": 6.922, "beta": 105.34}, "sites": [["Sn", "4e", 0.1185, 0.0661, 0.279], ["Ge", "4e", 0.2947, 0.7201, 0.4846], ["S", "4e", 0.0524, 0.6649, 0.9048], ["S", "4e", 0.2057, 0.5217, 0.4274], ["S", "4e", 0.52, 0.233, 0.7044]], "relaxed_in": "PBE", "starting_structure": "a measured one from the Crystallography Open Database", "before_relaxation": {"space_group": "P2_1/c", "cell": {"a": 7.27, "b": 10.197, "c": 6.846, "beta": 105.34}, "sites": [["Sn", "4e", 0.1247, 0.0815, 0.2738], ["Ge", "4e", 0.3189, 0.7084, 0.4967], ["S", "4e", 0.0519, 0.6783, 0.9191], ["S", "4e", 0.2241, 0.5054, 0.4132], ["S", "4e", 0.4874, 0.2158, 0.6856]]}}, "values": {"volume_Å3_per_atom": 28.3, "density_g_per_cm3": 3.37, "formation_energy_eV_per_atom": -0.391, "band_gap_eV": 1.63, "least_direct_gap_eV": 1.72, "magnetic_order": "none"}, "measured": ["Measured at an unlisted temperature: a = 7.270 Å, b = 10.197 Å, c = 6.846 Å and β = 105.34° (Sejkora et al., European Journal of Mineralogy, 2001; COD 9005509). The relaxed volume is 15.6% larger. In the measured cell, the relaxed fractional coordinates put every atom within 0.30 Å of its measured place."], "notes_on_the_results": {"notes": ["Relaxed SnGeS₃: space group P2_1/c, 20 atoms in the primitive cell, 28.30 Å³ per atom, 3.37 g/cm³", "Neighbours: Sn has 5 S at 2.63 to 3.29 Å. Ge has 4 S at 2.22 to 2.27 Å [GeS₄ tetrahedron, angles 100 to 120°]. S1 has 1 Ge at 2.22 Å and 3 Sn (1 at 2.72, 1 at 3.05 and 1 at 3.29 Å). S2 has 1 Ge at 2.24 Å and 2 Sn at 2.63 and 2.86 Å. S3 has 2 Ge at 2.26 and 2.27 Å (102° apart). The shortest Ge–Ge distance is 3.52 Å and Sn–Ge 3.69 Å.", "The strongest bonds, judged by their lengths, form layers, and the shortest contact between those is Sn–S at 3.98 Å.", "DFT ends in this structure both from the starting structure and from a learned potential's guess.", "Formation energy: −0.391 eV per atom, from grey Sn (space group Fd-3m), Ge (space group Fd-3m) and orthorhombic S₈ (space group Fddd).", "Magnetism: no moments survive from a start with parallel spins.", "Band gap (PBE): 1.63 eV, indirect, from the zone-boundary point k = (0.5, 0, 0) to a point near k = (0.2, 0, −0.13). The least direct gap is 1.72 eV, at the zone-boundary point k = (0.5, 0, 0). Here k is in the reciprocal axes of the conventional cell."]}, "run_times": {"this_calculation": ["VASP, PBE single point, 2 runs (20 atoms, 12 k-points, spin-polarised, light settings): 60 s to 3.2 min each on 32 vCPUs (AMD EPYC).", "The learned potential PET-OMat, finite-difference Hessian to precondition DFT's relaxation, 4 runs (20 atoms): 8 to 12 s each on 4 vCPUs (AMD EPYC), summing to 42 s.", "VASP, PBE relaxation, 4 runs (20 atoms): from 3.0 min (6 k-points, 4 steps) to 7.2 min (40 k-points, 4 steps) on 32 vCPUs (AMD EPYC), summing to 19 min.", "VASP, PBE single point with band energies (20 atoms, 20 k-points, bands at 104 k-points): 10 min on 32 vCPUs (AMD EPYC).", "Together these used 18 vCPU-hours."]}}